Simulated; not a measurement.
{"formula": "ScP3O9", "space_group": "Cc", "property": "vacancy", "of": {"defect": "P vacancy", "site": ["P", "4a", 0.2547, 0.3102, 0.2576], "charge": 0}, "method": {"name": "r²SCAN supercell, relaxed in a fixed cell", "program": "dft", "known_error": "In 25 pure metals the vacancy's energy was 0.3 eV from the measured one on average and up to 1.1 eV off, and five vacancies other than O's in compounds with a gap were 0.2 to 1.1 eV too low; no alloy or metallic compound was checked, and of magnetic compounds only two oxides, whose O vacancies were 0.3 and 0.9 eV too high."}, "notes": ["It is in a supercell of 78 atoms that repeats every 9.7 Å.", "In the compound the chemical potential of P is at most its element's, and wherever it is lower, the vacancy costs less by as much.", "Only the neutral defect was calculated, though in a crystal with a gap a charged one may cost less.", "An element's sites are numbered in the order in which the structure lists them.", "The remaining notes are on the crystal's structure and ground state.", "The gap in r²SCAN is typically 20 to 30% too narrow, by our tests."], "structure": {"cell": {"a": 13.586, "b": 19.591, "c": 9.725, "beta": 127.08}, "sites": [["Sc", "4a", 0, 0.0776, 0], ["Sc", "4a", 0.0018, 0.4105, 0.0005], ["Sc", "4a", 0.4828, 0.2566, 0.9633], ["P", "4a", 0.1369, 0.1952, 0.3073], ["P", "4a", 0.1372, 0.1364, 0.8193], ["P", "4a", 0.1474, 0.4715, 0.8343], ["P", "4a", 0.2252, 0.3585, 0.7035], ["P", "4a", 0.2547, 0.3102, 0.2576], ["P", "4a", 0.2642, 0.0246, 0.776], ["P", "4a", 0.3432, 0.1371, 0.6508], ["P", "4a", 0.349, 0.1998, 0.1482], ["P", "4a", 0.3552, 0.469, 0.6674], ["O", "4a", 0.0312, 0.2185, 0.3036], ["O", "4a", 0.0449, 0.1048, 0.8358], ["O", "4a", 0.0551, 0.4612, 0.8678], ["O", "4a", 0.0905, 0.1692, 0.6523], ["O", "4a", 0.1068, 0.161, 0.1493], ["O", "4a", 0.1253, 0.4724, 0.2157], ["O", "4a", 0.1305, 0.3108, 0.57], ["O", "4a", 0.1342, 0.3329, 0.0977], ["O", "4a", 0.1459, 0.0072, 0.133], ["O", "4a", 0.1607, 0.4009, 0.7679], ["O", "4a", 0.2161, 0.1443, 0.4644], ["O", "4a", 0.2159, 0.1906, 0.9692], ["O", "4a", 0.2326, 0.2558, 0.3594], ["O", "4a", 0.2414, 0.0819, 0.8702], ["O", "4a", 0.2517, 0.4121, 0.6056], ["O", "4a", 0.281, 0.4775, 0.0143], ["O", "4a", 0.3237, 0.0637, 0.6995], ["O", "4a", 0.3301, 0.2707, 0.2066], ["O", "4a", 0.3407, 0.3626, 0.3836], ["O", "4a", 0.3435, 0.3301, 0.8555], ["O", "4a", 0.3534, 0.1892, 0.7702], ["O", "4a", 0.3619, 0.02, 0.4164], ["O", "4a", 0.3753, 0.1457, 0.2737], ["O", "4a", 0.3881, 0.4996, 0.3296], ["O", "4a", 0.4423, 0.2114, 0.1171], ["O", "4a", 0.4462, 0.1334, 0.6371], ["O", "4a", 0.4595, 0.4425, 0.6715]], "relaxed_in": "r²SCAN", "starting_structure": "a calculated one from the Materials Project"}, "values": {"formation_energy_with_its_atom_put_in_its_element_eV": 11.16, "the_same_with_no_atom_moved_eV": 16.12, "element_as": "black P (space group Cmce; measured enthalpies usually start from red P or else from white P, which lies higher)", "change_of_net_moment_muB": null}, "ground_state": {"method": "r²SCAN", "program": "dft", "energy_above_hull_meV_per_atom": 0, "magnetic_order": "none"}, "notes_on_the_results": {"notes": ["Of the sites that DFT relaxed, the cheapest is P5.", "Relaxing moves the nearest atoms: 4 O by between 0.30 Å inwards and 0.15 Å outwards. That counts only the distance from the site, and the whole move is up to 1.03 Å. The distances that shorten by 0.4 Å or more, to under 3.6 Å, are 1 O–O from 2.56 to 1.20 Å, 1 O–Sc from 3.91 to 3.11 Å, 1 O–O from 3.18 to 2.65 Å, 2 O–O from 3.80 to 3.31 Å, 1 O–O from 3.89 to 3.43 Å, 1 O–O from 4.36 to 3.44 Å and 1 more, which may include new bonds.", "Some of its spins oppose each other, with up to 0.6 μB on one atom. A state with another net moment lies within 0.01 eV of this one, so its moment is unsure. The crystal's gap in r²SCAN is 5.86 eV, and the vacancy leaves 2.0 electrons in it, about 0.4 eV above the valence band, and 1.0 electrons in it, about 0.8 eV above the valence band, and 1.0 empty states in it, about 1.8 eV above the valence band, and 2.0 empty states in it, about 2.9 eV above the valence band, and 5.0 empty states in it, about 5.5 eV above the valence band. Further empty levels lie down to about 0.3 eV under the conduction band, and further filled levels lie up to about 0.2 eV above the valence band.", "A learned potential (PET-OMat) gave DFT its first guesses. It also pushed the atoms around this vacancy to look for other minima, and the lowest that it reached in that way led DFT to a higher form. 30 further starting structures for DFT, on three of the sites, had a new bond or two between the vacancy's anions, or one anion moved into the empty site. Those gave no clearly lower form. Each guess in which two O had paired was also relaxed with spin on them from its first step. That gave the lowest form. Such a search can miss a still lower form. Also relaxed: P4 from a starting structure with spin from the first step on a guess's pair of O, 0.04 eV higher (its largest move is O's 1.16 Å, its shortest new contact is O–O at 1.20 Å and its highest filled level lies about 0.8 eV above the valence band); P6 from a starting structure with spin from the first step on a guess's pair of O, 0.05 eV higher (its largest move is O's 1.27 Å, its shortest new contact is O–O at 1.20 Å and its highest filled level lies about 0.8 eV above the valence band); P5 from its first guess, 0.23 eV higher (its largest move is O's 2.03 Å, its shortest new contact is O–O at 1.23 Å and its highest filled level lies about 1.3 eV above the valence band); P9 from its first guess, 0.26 eV higher; P4 from its first guess, 0.26 eV higher; P5 from a starting structure with an anion in the empty site, 0.27 eV higher; P5 from a starting structure with bonded anions, 0.33 eV higher; P4 from a starting structure with an anion in the empty site, 0.38 eV higher; P5 from a starting structure with an anion in the empty site, 0.41 eV higher; P9 from the undistorted crystal, 0.41 eV higher; P4 from a starting structure with an anion in the empty site, 0.42 eV higher; P4 from a starting structure with bonded anions, 0.49 eV higher; and 20 more. Part of that comparison is only on the relaxation's coarser k-points. Further sites were relaxed only with that potential, which puts P1, P7, P3 and 2 more higher, though it can misrank them."]}, "run_times": {"this_property": ["The learned potential PET-OMat, relaxations of a supercell with a vacancy (77 atoms, 9 defect positions): 10 min on 16 vCPUs (AMD EPYC).", "r²SCAN relaxation in a fixed cell, 84 runs (77 atoms, 6 k-points): from 27 s (14 steps) to 3.1 min (spin-polarised, 27 steps) on 16 vCPUs (AMD EPYC), summing to 95 min.", "r²SCAN single point, 91 runs: from 13 s (78 atoms, 6 k-points) to 94 s (77 atoms, 6 k-points, spin-polarised) on 16 vCPUs (AMD EPYC), summing to 42 min.", "r²SCAN relaxation in a fixed cell, 11 runs (77 atoms, 6 k-points, spin-polarised): from 87 s (10 steps) to 4.1 min (12 steps) on 16 vCPUs (Intel Xeon), summing to 28 min.", "r²SCAN relaxation in a fixed cell (78 atoms, 6 k-points, 8 steps): 2.4 min on 4 vCPUs (Intel Xeon).", "r²SCAN single point, 10 runs (77 atoms, spin-polarised): from 1.7 min to 7.4 min (both of those: 6 k-points) on 4 vCPUs (Intel Xeon), summing to 45 min.", "Together these used 50 vCPU-hours.", "Its runs, timed or not, include those on the perfect crystal, but not any shared ones behind its element's energy."]}}